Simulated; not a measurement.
{"formula": "Mg2Ni7Al12", "space_group": "P-6", "property": "electric field gradients and quadrupole couplings", "method": {"name": "r²SCAN", "program": "our DFT code", "known_error": "In our tests on 74 crystals, 83 quadrupole couplings of various elements lay typically 10% from the measured ones, and within 25% four times in five, though small ones can be far off."}, "notes": ["The gradients are for atoms at rest. Vzz is the tensor's principal value of largest size. A coupling is the size of eQVzz/h, for the isotope's tabulated quadrupole moment Q (Stone, IAEA, INDC(NDS)-0833, 2021). A site's number counts its element's sites in the structure's order."], "caution": "Some of these results are doubtful; see the notes after them.", "structure": {"cell": {"a": 10.59, "c": 2.967}, "sites": [["Mg", "1a", 0, 0, 0], ["Mg", "1d", "1/3", "2/3", 0.5], ["Ni", "1e", "2/3", "1/3", 0], ["Ni", "3j", 0.0812, 0.4649, 0], ["Ni", "3k", 0.2401, 0.1967, 0.5], ["Al", "3j", 0.1118, 0.71, 0], ["Al", "3j", 0.4009, 0.1676, 0], ["Al", "3k", 0.0523, 0.2665, 0.5], ["Al", "3k", 0.5168, 0.4166, 0.5]], "relaxed_in": "r²SCAN", "starting_structure": "a calculated one from the Alexandria database"}, "values": {"sites": {"Mg1": {"Vzz_1e21_V_per_m2": -0.3, "asymmetry": 0.0, "isotope": "25Mg", "quadrupole_coupling_size_MHz": 1.44, "highest_NQR_line_MHz": 0.432}, "Mg2": {"Vzz_1e21_V_per_m2": -0.35, "asymmetry": 0.0, "isotope": "25Mg", "quadrupole_coupling_size_MHz": 1.68, "highest_NQR_line_MHz": 0.504}, "Ni1": {"Vzz_1e21_V_per_m2": null}, "Ni2": {"Vzz_1e21_V_per_m2": -1.87, "asymmetry": 0.19, "isotope": "61Ni", "quadrupole_coupling_size_MHz": 7.33, "highest_NQR_line_MHz": 3.69}, "Ni3": {"Vzz_1e21_V_per_m2": 1.28, "asymmetry": 0.61, "isotope": "61Ni", "quadrupole_coupling_size_MHz": 5.0, "highest_NQR_line_MHz": 2.65}, "Al1": {"Vzz_1e21_V_per_m2": -2.01, "asymmetry": 0.78, "Vzz_axis": "at right angles to c", "isotope": "27Al", "quadrupole_coupling_size_MHz": 7.13, "highest_NQR_line_MHz": 1.96}, "Al2": {"Vzz_1e21_V_per_m2": -1.39, "asymmetry": 0.67, "Vzz_axis": "at right angles to c", "isotope": "27Al", "quadrupole_coupling_size_MHz": 4.92, "highest_NQR_line_MHz": 1.38}, "Al3": {"Vzz_1e21_V_per_m2": 2.02, "asymmetry": 0.14, "Vzz_axis": "along c", "isotope": "27Al", "quadrupole_coupling_size_MHz": 7.17, "highest_NQR_line_MHz": 2.14}, "Al4": {"Vzz_1e21_V_per_m2": -1.13, "asymmetry": 0.04, "Vzz_axis": "at right angles to c", "isotope": "27Al", "quadrupole_coupling_size_MHz": 4.0, "highest_NQR_line_MHz": 1.2}}}, "ground_state": {"method": "r²SCAN", "program": "our DFT code", "energy_above_hull_meV_per_atom": 120, "magnetic_order": "none"}, "notes_on_the_results": {"notes": ["In 10²¹ V/m², Vzz comes out as +0.68 (asymmetry 0.00) at Ni1. That isn't given as a value, since it changes much with the k-points.", "By Löwdin's projections, Al1's p orbital along the axis of Vzz holds 0.97 electrons, and the two across it 0.75 each on average; Al2's p orbital along the axis of Vzz holds 0.86 electrons, and the two across it 0.73 each on average; Al3's p orbital along the axis of Vzz holds 0.70 electrons, and the two across it 0.91 each on average. These counts move charge from anions to cations, so they compare only between sites with like neighbours, and to about 0.03 electron. In our tests such counts followed large changes of a gradient, but not always those of about 10%.", "The gradient at Ni2 and Ni3 is less sure than the known error says. In our repeats of gradients over 0.3 × 10²¹ V/m² that passed our other checks, our DFT code's and VASP's sizes differed by over a quarter at 17 of 48 sites of Ni and 12 of 44 of Ir, against 4% of all others.", "At Mg1, Mg2, Ni2 and Ni3, a coarser mesh of k-points may change the gradient by up to a quarter, or by 0.04 × 10²¹ V/m² where it is small."]}, "run_times": {"this_property": ["Our DFT code, r²SCAN single point with electric field gradients, 2 runs (21 atoms): 16 s (425 k-points) and 56 s (756 k-points) on 16 vCPUs (Intel Xeon).", "Our DFT code, r²SCAN single point (21 atoms, 425 k-points): 17 s on 16 vCPUs (AMD EPYC).", "Together these used 24 vCPU-minutes."]}}